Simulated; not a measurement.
{"formula": "IrPTe", "space_group": "Pbca", "property": "point defect", "of": {"defect": "S on P's site"}, "method": {"name": "DD-RSH-CAM supercell at one k-point, with the atoms held where r²SCAN left them after a search in PBEsol, and corrected for its size", "program": "VASP 6.6.1, with our DFT code for the band gap and the permittivities, and pydefect 0.10.1 for the correction", "known_error": "Seventeen donors' levels were 0.19 eV from measured ones on average, but the six deeper than 0.1 eV were 0.4 off and the worst 1.7."}, "notes": ["Charges from +1 to −1 were calculated, in a supercell of 96 atoms whose images lie 12.2 Å apart. There, at one mean-value k-point, away from Γ, VASP relaxed eleven defect structures with PBEsol, and then, with r²SCAN, the best at each charge that the defect held. A relaxation stops, often at its first step in the second functional, once it is predicted to gain under 4 meV more in the first or 8 meV in the second, and that gain is counted. One that runs out of steps may have up to 50 meV left. The size correction (after Kumagai and Oba) uses a static permittivity of 20 to 24 by axis.", "VASP then ran DD-RSH-CAM on three of the defect's structures and on the perfect cell, with the atoms held. Those are the states that were stable in r²SCAN or might become so, and the hybrid hasn't tested any other charge. The valence-band top is the perfect cell's highest level, moved by r²SCAN's step from its k-point to the true top, and the gap of 1.3 eV is DD-RSH-CAM's by our DFT code. These values leave out spin–orbit coupling, which hardly changes the ground state's gap. DD-RSH-CAM's share of exact exchange falls from 100% at short range to 6% at long range, which is the inverse of the crystal's electronic permittivity, and is half way between at 0.3 Å. Where a band edge is made of d levels whose shell isn't full, DD-RSH-CAM's gap can be far too wide: by 1 to 3 eV in the monoxides from MnO to NiO (Liu et al., 2020, J. Phys.: Condens. Matter 32, 015502). In our tests it is 0.7 eV too wide in TiO₂, whose shell is empty, and in LiCoO₂, whose cobalt has no moment, it is 6.5 eV where HSE06 gives 4.2.", "Only the nearest neighbours are listed, so longer bonds may be left out.", "The remaining notes are on the crystal's structure and ground state.", "A real form can lie above another if it is made at high pressure or temperature. DFT can also misrank two forms, as r²SCAN puts rutile above anatase, and hcp Co above bcc."], "caution": "The crystal's structure or ground state is in some doubt; see the notes after the results.", "values": {"host_band_gap_eV": 1.34, "stable_charges": [1, 0], "transition_levels": [{"charges": "+1/0", "above_valence_band_eV": 1.09, "below_conduction_band_eV": 0.25}]}, "structure": {"cell": {"a": 6.069, "b": 6.089, "c": 12.305}, "sites": [["Ir", "8c", 0.0209, 0.174, 0.1418], ["P", "8c", 0.123, 0.5455, 0.1898], ["Te", "8c", 0.1197, 0.2112, 0.9271]], "relaxed_in": "r²SCAN", "starting_structure": "a calculated one from the Materials Project"}, "ground_state": {"method": "r²SCAN", "program": "our DFT code", "energy_above_hull_meV_per_atom": 36, "magnetic_order": "none"}, "notes_on_the_results": {"notes": ["As the Fermi level rises through the gap, the defect's charge goes from +1 to 0. (+1/0) lies 1.09 eV above the valence-band top and 0.25 eV below the conduction-band bottom. No negative state was found to be stable in the gap (though the crossing (0/−1) lies only 0.04 eV inside the conduction band).", "Counting from the valence-band top, the study from r²SCAN's energies, in HSE06's gap of 1.5 eV, has (+1/0) at 1.28 eV. That puts (+1/0) 0.25 eV below HSE06's conduction-band bottom.", "At a charge of +1, it has 3 Ir at 2.40 to 2.48 Å and 1 Te at 2.54 Å, where P had 3 Ir at 2.37 to 2.42 Å and 1 Te at 2.54 Å. At a charge of 0, with one unpaired electron and 57% of the atoms' spin on one Te and one S, it has 3 Ir at 2.40 to 2.45 Å and 1 Te at 2.72 Å, where P had 3 Ir at 2.37 to 2.42 Å and 1 Te at 2.54 Å.", "At a charge of −1 the extra electrons spread widely from each of the search's usual starting structures that settled in PBEsol, whose conduction band lies too low. So four distorted starting structures were relaxed again at a k-point where that band lies 0.33 eV higher. The lowest structure that kept those electrons localised was relaxed in r²SCAN at the usual k-point, and kept them there too.", "The remaining notes are on the crystal's structure and ground state.", "Another structure of this formula, one built by analogy with a form of IrAsTe, in space group P2_13, lies 28 meV per atom below the crystal.", "Without spin–orbit coupling, a narrow gap in r²SCAN of a compound of Sb, Te, Hg or Tl can be too wide as well as too narrow."]}, "run_times": {"this_property": ["Our DFT code, r²SCAN DFPT permittivity and Born charges with their ground state (24 atoms, 48 k-points, further k-points of its own for the field's response): 3.0 min on 16 vCPUs (AMD EPYC).", "Our DFT code, RPA@r²SCAN dielectric matrix at one q-point with its ground state (24 atoms, 2 k-points, 1,897 empty bands, 150 eV screening cutoff): 1.9 min on 16 vCPUs (AMD EPYC).", "Our DFT code, DD-RSH-CAM single point (24 atoms, 75 k-points): 2.8 min on 32 vCPUs (AMD EPYC).", "Our DFT code, DD-RSH-CAM's screened stand-in single point with band energies (24 atoms, 75 k-points, bands at 4 k-points): 7.0 min on 32 vCPUs (AMD EPYC).", "Our DFT code, r²SCAN single point (24 atoms, 24 k-points): 15 s on 4 vCPUs (AMD EPYC).", "Our DFT code, HSE06 single point with band energies (24 atoms, 75 k-points, bands at 4 k-points): 6.2 min on 32 vCPUs (AMD EPYC).", "Our DFT code, r²SCAN single point with band energies (24 atoms, 75 k-points, bands at 4 k-points): 10 s on 16 vCPUs (AMD EPYC).", "Our DFT code, r²SCAN DFPT Γ-point phonons, permittivity and Born charges with their ground state (24 atoms, 48 k-points, further k-points of its own for the field's response): 3.3 min on 16 vCPUs (AMD EPYC).", "pydefect, finite-size charge corrections, 13 runs: 2 to 3 s each on 4 vCPUs, summing to 29 s.", "Its runs, timed or not, include those on the perfect crystal, and the semilocal search for the defect's structures."]}}